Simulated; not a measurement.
{"formula": "YSn2", "space_group": "Cmcm", "property": "relaxed structure and formation energy", "method": {"name": "r²SCAN", "program": "dft", "known_error": "On alloys and other crystals with few anions or none in our tests, it missed measured formation enthalpies by 0.05 eV per atom and volumes by 1.5% on average."}, "notes": ["A learned potential took the relaxation's first steps, and DFT finished it. No distortion of lower symmetry was looked for, except any that an order of spins or orbitals brings, so the crystal may be unstable against one.", "The values with spin–orbit coupling rest on a further run, with no atom moved. All the others leave it out.", "The hull is built from a list of measured and predicted phases of these elements, in the same method. Most of those were relaxed by a learned potential and then loosely by DFT, which in a few left the potential's cell as it was.", "In our tests the cohesive energies of 22 transition metals missed by 0.4 eV per atom on average, and a compound carries its elements' errors in proportion.", "The states at the Fermi level are averaged over about 0.1 eV.", "A label such as Sn1 counts that element's sites, in the structure's order.", "r²SCAN puts grey tin, the reference for Sn, about 0.1 eV per atom too far below white tin, the metal (against the real difference in Mehl et al., arXiv:2010.07168). So a metal's formation energy can be about 0.1 eV too high for each Sn atom, as our fit to measured intermetallics also finds, with a wide scatter. That changes its energy above the hull only where elemental Sn is a competing phase."], "caution": "Some of these results are doubtful; see the notes after them.", "structure": {"cell": {"a": 4.395, "b": 16.659, "c": 4.323}, "sites": [["Y", "4c", 0, 0.1009, 0.25], ["Sn", "4c", 0, 0.4395, 0.25], ["Sn", "4c", 0, 0.7486, 0.25]], "relaxed_in": "r²SCAN", "before_relaxation": {"source": "a calculated one from the Materials Project", "space_group": "Cmcm", "cell": {"a": 4.402, "b": 16.633, "c": 4.321}, "sites": [["Y", "4c", 0, 0.1007, 0.25], ["Sn", "4c", 0, 0.4395, 0.25], ["Sn", "4c", 0, 0.7482, 0.25]]}}, "values": {"formation_energy_eV_per_atom": -0.639, "energy_above_hull_meV_per_atom": 0, "cohesive_energy_eV_per_atom": 4.19, "band_gap_eV": 0.0, "states_at_fermi_level_per_eV_per_atom": 0.39, "unenhanced_sommerfeld_coefficient_mJ_per_K2_per_mol_of_atoms": 0.91, "density_g_per_cm3": 6.85, "volume_Å3_per_atom": 26.37, "magnetic_order": "none", "formation_energy_with_spin_orbit_eV_per_atom": -0.639, "band_gap_with_spin_orbit_eV": 0.0, "states_at_fermi_level_with_spin_orbit_per_eV_per_atom": 0.4, "dimensions_of_bonding": 3, "is_polar": false, "nearest_neighbours_Å": {"Sn–Sn": 2.95, "Y–Sn": 3.15}, "neighbours": {"Y": "10 Sn at 3.15 to 3.47 Å", "Sn1": "2 Sn at 2.95 Å and 6 Y (4 at 3.15 and 2 at 3.47 Å)", "Sn2": "4 Sn at 3.08 Å and 4 Y (2 at 3.30 and 2 at 3.31 Å)"}, "shortest_distances_of_other_pairs_Å": {"Y–Y": 4.0}, "lowest_mixture_of_other_formulas": [{"formula": "Y5Sn11", "space_group": "Immm", "share_of_atoms": 0.889, "formation_energy_eV_per_atom": -0.589, "structure_is_by_analogy": true}, {"formula": "YSn", "space_group": "Cmcm", "share_of_atoms": 0.111, "formation_energy_eV_per_atom": -0.853, "structure_is_by_analogy": true}], "energy_above_that_mixture_meV_per_atom": -20}, "measured": ["The measured enthalpy of formation is −0.672 ± 0.043 eV per atom, at room temperature, by calorimetry, taken here to be of the form with space group Cmcm (Borzone et al., Zeitschrift für Anorganische und Allgemeine Chemie, 1983).", "A measured enthalpy of formation is usually for about 298 K, and from the elements in their standard states. It includes zero-point motion and the heat that the compound and its elements take up from 0 K, which a calculated formation energy leaves out.", "Measured: formation enthalpy -195 kJ/mol (give or take 0.043, at room temperature, by calorimetry).", "Measured: formation enthalpy -194.5 kJ/mol (direct isoperibol calorimetry)."], "notes_on_the_results": {"notes": ["The formation energy is relative to hcp Y (ferromagnetic in r²SCAN, unlike the real metal; the moments lower it by about 40 meV per atom) and grey Sn.", "Another structure of this formula, one built by analogy with a form of ScSn₂, in space group I4_1/amd, lies 1 meV per atom above the crystal, which counts as a tie, and has nearly the same volume.", "The relaxed crystal is itself among the listed phases, one from the Materials Project, and the Materials Project or the COD lists a sample in its space group.", "No lower state came from starting with parallel spins."]}, "run_times": {"relaxation_and_ground_state": ["r²SCAN single point, 5 runs (6 atoms): from 5 s (224 k-points, light settings) to 19 s (224 k-points, spin-polarised, light settings) on 4 vCPUs (AMD EPYC), summing to 57 s.", "r²SCAN relaxation (6 atoms, 280 k-points, 5 steps): 8 s on 16 vCPUs (AMD EPYC).", "r²SCAN single point with band energies (6 atoms, 270 k-points, bands at 262 k-points): 10 s on 16 vCPUs (AMD EPYC).", "r²SCAN single point with density of states (6 atoms, 189 k-points, 1,512-point k-mesh for the density of states): 4 s on 16 vCPUs (AMD EPYC).", "r²SCAN+SOC single point with density of states (6 atoms, 189 k-points, 1,512-point k-mesh for the density of states): 73 s on 16 vCPUs (Intel Xeon).", "Together these used 29 vCPU-minutes."]}}